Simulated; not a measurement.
{"formula": "LiSrGaN2", "space_group": "C2/m", "property": "orbital make-up of the electronic states", "method": {"name": "r²SCAN, with Löwdin's projections of the states", "program": "our DFT code", "known_error": "In our tests on 61 crystals, our DFT code and VASP agreed within 0.05 eV on a centre and 1 point on a share nine times in ten, but another choice of orbitals often changes a share by 10 to 60% of itself, and typically moves a centre by 0.1 eV, or by 0.3 for an early metal's d and 0.7 for a metal's p."}, "notes": ["Our DFT code projects the states on free atoms' orbitals, made orthogonal by Löwdin's method, and our own script averages over energy, so counts and shares are approximate.", "A shell's centre is the mean energy of the middle 80% of its filled states, over all its element's atoms, and its marks are the means around their 10% and 90% points. Its count includes its share of the bonds, so a formally empty shell has one too.", "What a shell has below the lowest energy that is counted, as in the 2s bands of N, O and F, is left out, so its count can be short.", "Energies are from the valence-band top, and states are counted down to −12 eV, or −17 for Ga 4s. A shell may have gaps between its marks, so its centre is a mean and needn't be a level. Weight in a distant band can pull a mark far out, and the centre too.", "The shares of the highest filled and the lowest empty state are means over any states that are degenerate with them. Those within 0.3 eV can differ, since a flatter band nearby can outweigh that state.", "The empty d shell of Sr is projected on for the shares, and not for the counts.", "The d shell of Sr is wide enough to take in part of the neighbours' states, so its weight in the filled states can be too high.", "The remaining notes are on the crystal's structure and ground state.", "The gap in r²SCAN is typically 20 to 30% too narrow, by our tests."], "caution": "Some of these results are doubtful; see the notes after them.", "values": {"filled_shells": {"Ga 4s": {"electrons_per_atom": 0.8, "centre_eV": -7.24, "lower_mark_eV": -14.4, "upper_mark_eV": -3.8}, "Ga 4p": {"electrons_per_atom": 1.2, "centre_eV": -3.04, "lower_mark_eV": -8.3, "upper_mark_eV": -1.4}, "N 2p": {"electrons_per_atom": 4.5, "centre_eV": -1.74, "lower_mark_eV": -4.4, "upper_mark_eV": -0.5}}, "shares_within_0.3_eV_of_the_valence_band_top_percent": {"N 2p": 91, "Sr 4d": 3, "Ga 4p": 1, "the rest": 5}, "shares_within_0.3_eV_of_the_conduction_band_bottom_percent": {"Sr 4d": 14, "N 2p": 10, "Ga 4s": 8, "Ga 4p": 2, "the rest": 66}, "shares_of_the_highest_filled_state_percent": {"N 2p": 94, "Sr 4d": 1, "the rest": 4}, "shares_of_the_lowest_empty_state_percent": {"Ga 4s": 9, "N 2p": 5, "Sr 4d": 3, "the rest": 82}}, "structure": {"cell": {"a": 6.071, "b": 10.126, "c": 12.654, "beta": 91.32}, "sites": [["Li", "4i", 0.0936, 0, 0.4177], ["Li", "8j", 0.1299, 0.1829, 0.1818], ["Sr", "4g", 0, 0.3193, 0], ["Sr", "4h", 0, 0.3338, 0.5], ["Sr", "4i", 0.4469, 0, 0.243], ["Ga", "4i", 0.1081, 0, 0.9115], ["Ga", "8j", 0.1515, 0.1626, 0.6879], ["N", "4i", 0.2181, 0, 0.066], ["N", "4i", 0.2486, 0, 0.6096], ["N", "8j", 0.1733, 0.178, 0.3502], ["N", "8j", 0.2027, 0.1593, 0.8429]], "relaxed_in": "r²SCAN", "starting_structure": "a measured one from the Crystallography Open Database"}, "ground_state": {"method": "r²SCAN", "program": "our DFT code", "energy_above_hull_meV_per_atom": 0, "magnetic_order": "none"}, "notes_on_the_results": {"notes": ["The rest of the states lies in shells that aren't named, such as most elements' outer s, or in no orbital, as between the atoms. At the conduction-band bottom it is so large that the named shells are a poor description. Most metals' empty p shells aren't projected on, so their neighbours' counts and shares take in part of that weight."]}, "run_times": {"this_property": ["Our DFT code, r²SCAN single point with density of states, 2 runs (30 atoms, 75 k-points, 605-point k-mesh for the density of states): 54 to 74 s each on 16 vCPUs (AMD EPYC).", "Of these, the runs added for the analysis of the shells (methods run: r²SCAN) used 14 vCPU-minutes.", "Of these, the runs added for the analysis of the band edges (methods run: r²SCAN) used 20 vCPU-minutes.", "A calculation may also rest on runs that weren't added for it."]}}